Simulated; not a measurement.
{"formula": "CsKPtS2", "space_group": "Imm2", "property": "effective masses", "method": {"name": "r²SCAN+rVV10 without spin–orbit coupling or phonons, as the bare bands' conductivity masses, averaged over each edge's carriers at 300 K", "program": "The DFT code and BoltzTraP2 26.3.1", "known_error": "In our tests against HSE06 with spin–orbit coupling, r²SCAN's mean masses were 8% off for the electrons of 12 semiconductors and 13% off for the holes of nine, which were mostly too light."}, "notes": ["A carrier's mass is the harmonic mean over directions.", "The distance to the next band is the least at one k-point, among the states within 0.1 eV of the edge.", "Coordinates of k are in the reciprocal axes of the conventional cell.", "The remaining notes are on the crystal's structure and ground state.", "The gap in r²SCAN+rVV10 is typically 20 to 30% too narrow, by our tests."], "structure": {"cell": {"a": 3.653, "b": 7.338, "c": 9.874}, "sites": [["Cs", "2a", 0, 0, 0], ["K", "2a", 0, 0, 0.3849], ["Pt", "2b", 0, 0.5, 0.1866], ["S", "4d", 0, 0.2074, 0.6873]], "relaxed_in": "r²SCAN+rVV10", "starting_structure": "a calculated one from the Open Quantum Materials Database"}, "values": {"electron_mass_mₑ": 1.0, "electron_masses_by_direction_mₑ": {"along a": 0.51, "along b": 1.2, "along c": 7.6}, "electron_density_of_states_mass_mₑ": 3.5, "effective_density_of_conduction_states_at_300_K_per_cm3": 1.6e+20, "conduction_bottom_at": "near k = (0.26, 0.5, 0)", "distance_to_the_next_conduction_band_eV": 1.64, "hole_mass_mₑ": 1.3, "hole_masses_by_direction_mₑ": {"along a": 0.81, "along b": 1.1, "along c": 3.4}, "hole_density_of_states_mass_mₑ": 1.4, "effective_density_of_valence_states_at_300_K_per_cm3": 4.2e+19, "valence_top_at": "Γ", "distance_to_the_next_valence_band_eV": 1.08}, "ground_state": {"method": "r²SCAN+rVV10", "program": "dft", "energy_above_hull_meV_per_atom": 31, "magnetic_order": "none"}, "run_times": {"this_property": ["r²SCAN+rVV10 single point with band energies, 3 runs (5 atoms, 81 k-points): from 8 s (bands at 1 k-point) to 17 s (bands at 70 k-points) on 4 vCPUs (Intel Xeon), summing to 38 s.", "r²SCAN+rVV10 single point with band energies, 4 runs (5 atoms, 81 k-points): from 7 s to 13 s (both of those: bands at 320 k-points) on 16 vCPUs (Intel Xeon), summing to 40 s.", "BoltzTraP2, band interpolation and Boltzmann transport (5 atoms, 2 bands, 656 irreducible k-points): 26 s on 4 vCPUs (AMD EPYC).", "Together these used 15 vCPU-minutes."]}}